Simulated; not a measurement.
{"formula": "YbPtAs", "space_group": "P6_3/mmc", "property": "magnetic moments under pressure", "method": {"name": "r²SCAN, from cells of slightly less and more volume with the shape and atoms relaxed, at 0 K", "program": "dft", "known_error": "In our tests of r²SCAN on three strongly magnetic metals, the net moment's fall with pressure was within 12% of the measured one in two of them, but three times too small in YFe₂, and in 29 crystals whose d ln m/d ln V was 1 or more, another meta-GGA found no magnetic order in half, and typically differed by a factor of two in the rest."}, "notes": ["The values leave out spin–orbit coupling.", "The remaining notes are on the crystal's structure and ground state.", "r²SCAN binds trivalent Yb too weakly, by about 0.6 eV for each Yb atom beyond its usual error, and divalent YbCl₂ by 0.4, in our tests against measurement. It also puts Yb's filled 4f levels too high, which narrows the gap of a compound of divalent Yb or closes it."], "caution": "Some of these results are doubtful; see the notes after them.", "values": {"log_moment_slope_with_log_volume": null, "hydrostatic_bulk_modulus_GPa": null}, "structure": {"cell": {"a": 4.236, "c": 15.804}, "sites": [["Yb", "2a", 0, 0, 0], ["Yb", "2b", 0, 0, 0.25], ["Pt", "4f", "1/3", "2/3", 0.127], ["As", "4f", "1/3", "2/3", 0.623]], "relaxed_in": "r²SCAN", "starting_structure": "a calculated one from the Materials Project"}, "ground_state": {"method": "r²SCAN", "program": "dft", "energy_above_hull_meV_per_atom": 0, "magnetic_order": "antiferromagnetic"}, "notes_on_the_results": {"notes": ["Under pressure the cell's shape doesn't follow smoothly, so the numbers that follow may be far off, and don't count as results. With 2% less and more volume (steps of 0.02 in ln V), and the shape and atoms relaxed, in the same magnetic order, the pressure changes by +1.84 and −1.71 GPa, which is a bulk modulus of 88.6 GPa. Each 1% of volume changes a by 0.14% and c by 0.72%. The integral of the spin density's size, which is 0.13 μB per atom, changes by +2.53% when squeezed and by −2.65% when stretched, so d ln m/d ln V is −1.29.", "Its elastic constants didn't settle whether the structure is mechanically stable, and these results are for it with its symmetry kept.", "The remaining notes are on the crystal's structure and ground state.", "DFT often gives a metal weak moments that the real one lacks, so this one's may not be real.", "Spin–orbit coupling takes the ground state's density of states at the Fermi level from 1.39 to 2.31 per eV per atom. So large a change may come from a sharp peak, and is then unreliable.", "Spin–orbit coupling takes the ground state's largest spin moment from 0.36 to 0.22 μB."]}, "run_times": {"this_property": ["r²SCAN relaxation in a fixed cell, with its SCF unconverged, 4 runs (24 atoms, 180 k-points, spin-polarised): 3.9 to 5.2 min each on 16 vCPUs (AMD EPYC), summing to 18 min.", "r²SCAN relaxation in a fixed cell, 4 runs (24 atoms, 180 k-points, spin-polarised): from 13 min (1 step) to 35 min (4 steps) on 32 vCPUs (AMD EPYC), summing to 97 min.", "r²SCAN relaxation in a fixed cell, 4 runs (24 atoms, 180 k-points, spin-polarised): from 5.2 min (1 step) to 11 min (5 steps) on 16 vCPUs (AMD EPYC), summing to 35 min.", "Together these used 66 vCPU-hours."]}}